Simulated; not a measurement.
{"formula": "Sr3PN", "space_group": "Pm-3m", "property": "Seebeck coefficient against doping and temperature", "of": {"carriers": "holes"}, "method": {"name": "Boltzmann equation at a constant relaxation time, on r²SCAN's bands with spin–orbit coupling and without rVV10", "program": "The DFT code and BoltzTraP2 26.3.1", "known_error": "In our tests on 18 doped crystals with gaps under 1 eV in r²SCAN, it missed 76 measured coefficients by 24 μV/K in the median, and nine in ten by under 100."}, "notes": ["BoltzTraP2 interpolated the bands from 62 k-points that symmetry leaves distinct, and misses further points near the edges by about 1 meV.", "Each mass is that of one parabolic band with as many holes and the same conductivity or Seebeck coefficient. Those are of the holes alone, and count the undoped crystal's own among them.", "While one sign of carrier conducts, the coefficient depends on how the relaxation time changes with energy, and not on its length. The second set of values has scattering in proportion to the density of states, which in doped crystals missed measurements by more, nearly always falling short, and sometimes had the wrong sign.", "Doping only moves the Fermi level in the static crystal's bands, which is crude at 10²¹ per cm³. Phonon drag and polarons are left out, and whether the crystal can be so doped or so heated isn't calculated."], "caution": "Some of these results are doubtful; see the notes after them.", "structure": {"cell": {"a": 5.03}, "sites": [["Sr", "3c", 0, 0.5, 0.5], ["P", "1a", 0, 0, 0], ["N", "1b", 0.5, 0.5, 0.5]], "relaxed_in": "r²SCAN+rVV10", "starting_structure": "a calculated one from the Materials Project"}, "values": {"net_doping_per_cm3": [1e+18, 1e+19, 1e+20, 1e+21], "seebeck_coefficient_microvolt_per_K": {"300 K": [496, 301, 130, 42], "600 K": [597, 401, 214, 87], "900 K": [272, 461, 279, 131]}, "seebeck_coefficient_with_scattering_by_density_of_states_microvolt_per_K": {"300 K": [429, 238, 82, 7], "600 K": [524, 331, 148, 23], "900 K": [-19, 368, 197, 47]}, "conductivity_over_relaxation_time_1e18_per_ohm_m_s": {"300 K": [0.051, 0.51, 4.8, 35], "600 K": [0.045, 0.45, 4.3, 34], "900 K": [0.074, 0.4, 3.9, 32]}, "undoped_seebeck_coefficient_microvolt_per_K": {"600 K": -139, "900 K": -108}, "undoped_seebeck_coefficient_with_scattering_by_density_of_states_microvolt_per_K": {"600 K": -416, "900 K": -319}, "undoped_conductivity_over_relaxation_time_1e18_per_ohm_m_s": {"600 K": 0.0028, "900 K": 0.068}, "undoped_carriers_of_each_sign_per_cm3": {"600 K": 2.5e+16, "900 K": 6.5e+17}, "fermi_level_below_the_valence_band_top_eV": {"300 K": [-0.08, -0.02, 0.07, 0.28], "600 K": [-0.22, -0.1, 0.03, 0.26], "900 K": [-0.37, -0.22, -0.03, 0.23]}, "conductivity_mass_in_electron_masses": {"300 K": [0.55, 0.56, 0.59, 0.8], "600 K": [0.62, 0.63, 0.65, 0.83], "900 K": [0.7, 0.71, 0.73, 0.87]}, "seebeck_mass_in_electron_masses": {"300 K": [1.0, 1.0, 1.1, 1.4], "600 K": [1.1, 1.1, 1.2, 1.5], "900 K": [1.3, 1.3, 1.3, 1.7]}, "highest_power_factor_over_relaxation_time_1e10_W_per_m_K2_s": {"300 K": 8.0, "600 K": 26, "900 K": 55}, "doping_at_that_power_factor_per_cm3": {"300 K": 1e+20, "600 K": 1e+21, "900 K": 1e+21}, "seebeck_coefficient_at_that_power_factor_microvolt_per_K": {"300 K": 132, "600 K": 87, "900 K": 131}, "with_a_coefficient_of_at_least_100_microvolt_per_K": {"highest_power_factor_over_relaxation_time_1e10_W_per_m_K2_s": {"600 K": 25}, "doping_at_that_power_factor_per_cm3": {"600 K": 7e+20}, "seebeck_coefficient_at_that_power_factor_microvolt_per_K": {"600 K": 101}}, "gap_of_these_bands_eV": 0.79}, "ground_state": {"method": "r²SCAN+rVV10", "program": "dft", "energy_above_hull_meV_per_atom": 61, "magnetic_order": "none"}, "notes_on_the_results": {"notes": ["The undoped crystal's own electrons and holes change the coefficient by 10 μV/K or more up to 10¹⁸ per cm³ at 900 K, and the second set's often at heavier doping and lower temperature too. Those values hang on the gap, and on giving electrons and holes the same relaxation time. r²SCAN usually makes a gap too narrow. HSE06 gives these bands a gap of 1.29 eV.", "The bands have a gap of 0.79 eV, against a gap of 0.80 eV without spin–orbit coupling.", "Within 0.3 eV of their top, the valence bands have maxima at Γ (one valley, shared by 3 bands).", "The undoped values hang on the gap, and the coefficient above all on the assumption that electrons and holes have the same relaxation time. At 600 K they hold only for a perfect crystal, since a real one's defects can outnumber so few carriers. At 300 K the gap is too wide for the sums to give them.", "The highest power factor is sought among the dopings of 10¹⁷ to 10²¹ per cm³ that give the coefficient the carriers' own sign, and leave the Fermi level within 0.5 eV of the gap. At 600 and 900 K it is still rising at one of those limits. At 600 K its coefficient is under 100 μV/K in size, so the carriers' own conduction of heat would leave a poor thermoelectric.", "The remaining notes are on the crystal's structure and ground state.", "The crystal lies 61 meV per atom above another structure of this formula, one from our own calculations in space group Pnma.", "At its size, the gap in r²SCAN+rVV10 is typically 20 to 40% too narrow, by our tests, and can be under half the real one."]}, "run_times": {"this_property": ["r²SCAN single point, 2 runs (5 atoms): 5 s (5×5×5 k-mesh) and 7 s (500 k-points) on 4 vCPUs (AMD EPYC).", "r²SCAN single point with band energies, 2 runs (5 atoms, 256 k-points): 6 s (bands at 2 k-points) and 8 s (bands at 44 k-points) on 4 vCPUs (AMD EPYC).", "r²SCAN+SOC single point with band energies, 3 runs (5 atoms, 128 k-points): from 17 s (bands at 17 k-points) to 28 s (bands at 41 k-points) on 4 vCPUs (Intel Xeon), summing to 69 s.", "BoltzTraP2, band interpolation and Boltzmann transport (5 atoms, 12 bands, 62 irreducible k-points): 4 s on 4 vCPUs (AMD EPYC).", "BoltzTraP2, band interpolation and search for valleys (5 atoms, 12 bands, 62 irreducible k-points): 3 s on 4 vCPUs (AMD EPYC).", "Together these used 6.8 vCPU-minutes."]}}